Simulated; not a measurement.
{"formula": "Dy4Te3S4", "space_group": "C2/m", "property": "effective masses", "method": {"name": "r²SCAN+rVV10 without spin–orbit coupling or phonons, as the bare bands' conductivity masses, averaged over each edge's carriers at 300 K", "program": "Our DFT code and BoltzTraP2 26.3.1", "known_error": "We have no test with 4f electrons in the core, and in our tests against HSE06 with spin–orbit coupling, r²SCAN's mean masses were 8% off for the electrons of 12 semiconductors and 13% off for the holes of nine, which were mostly too light."}, "notes": ["A carrier's mass is the harmonic mean over directions.", "The distance to the next band is the least at one k-point, among the states within 0.1 eV of the edge.", "Spin–orbit coupling on its heavy atoms can change the masses markedly.", "Real 4f levels, which are left out, can lie within the gap, and then take the place of a band edge.", "Coordinates of k are in the reciprocal axes of the conventional cell.", "The remaining notes are on the crystal's structure and ground state.", "Dy is calculated as trivalent, with its 4f electrons held in the core, so their moment and levels are left out. Its PAW file is pslibrary's, regenerated with an added f projector that was set by agreement with VASP.", "The gap in r²SCAN+rVV10 is typically 20 to 30% too narrow, by our tests.", "The ground state's values with spin–orbit coupling are our DFT code's without it, plus the changes that VASP finds in r²SCAN, since our DFT code can't add it with our PAW files that hold 4f electrons in the core."], "caution": "Some of these results are doubtful; see the notes after them.", "structure": {"cell": {"a": 6.693, "b": 13.771, "c": 6.68, "beta": 103.2}, "sites": [["Dy", "8j", 0.2394, 0.3394, 0.744], ["Te", "2a", 0, 0, 0], ["Te", "4i", 0.3673, 0, 0.6348], ["S", "4g", 0, 0.2824, 0], ["S", "4h", 0, 0.2113, 0.5]], "relaxed_in": "r²SCAN+rVV10", "starting_structure": "a calculated one from the Materials Project"}, "values": {"electron_mass_mₑ": 0.4, "electron_masses_by_direction_mₑ": {"at 36° from c": 0.14, "along b": 2.5, "at 36° from the normal to the bc plane": 4.4}, "electron_density_of_states_mass_mₑ": 1.0, "effective_density_of_conduction_states_at_300_K_per_cm3": 2.7e+19, "conduction_bottom_at": "zone-boundary point k = (0, 0, 0.5)", "distance_to_the_next_conduction_band_eV": 0.81, "hole_mass_mₑ": 0.72, "hole_masses_by_direction_mₑ": {"at 27° from c": 0.45, "at 27° from the normal to the bc plane": 0.7, "along b": 1.9}, "hole_density_of_states_mass_mₑ": 1.9, "effective_density_of_valence_states_at_300_K_per_cm3": 6.5e+19, "valence_top_at": "zone-boundary point k = (0.5, 0.5, 0)", "distance_to_the_next_valence_band_eV": 0.18}, "ground_state": {"method": "r²SCAN+rVV10", "program": "our DFT code", "energy_above_hull_meV_per_atom": 0, "magnetic_order_without_4f_moments": "none"}, "notes_on_the_results": {"notes": ["HSE06 puts the valence top near k = (0, 0.36, 0.5), so the holes' masses may differ from these."]}, "run_times": {"this_property": ["Our DFT code, r²SCAN+rVV10 single point with band energies, 6 runs (11 atoms, 36 k-points): from 6 s (bands at 63 k-points) to 14 s (bands at 263 k-points) on 16 vCPUs (AMD EPYC), summing to 65 s.", "Our DFT code, r²SCAN+rVV10 single point with band energies (11 atoms, 36 k-points, bands at 1 k-point): 6 s on 4 vCPUs (AMD EPYC).", "BoltzTraP2, band interpolation and Boltzmann transport (11 atoms, 4 bands, 639 irreducible k-points): 25 s on 4 vCPUs (Intel Xeon).", "Together these used 19 vCPU-minutes."]}}